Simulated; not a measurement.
{"formula": "AgGa5Te8", "space_group": "P-42m", "property": "orbital make-up of the electronic states", "method": {"name": "r²SCAN+rVV10, with Löwdin's projections of the states", "program": "our DFT code", "known_error": "In our tests on 61 crystals, our DFT code and VASP agreed within 0.05 eV on a centre and 1 point on a share nine times in ten, but another choice of orbitals often changes a share by 10 to 60% of itself, and typically moves a centre by 0.1 eV, or by 0.3 for an early metal's d and 0.7 for a metal's p."}, "notes": ["Our DFT code projects the states on free atoms' orbitals, made orthogonal by Löwdin's method, and our own script averages over energy, so counts and shares are approximate.", "A shell's centre is the mean energy of the middle 80% of its filled states, over all its element's atoms, and its marks are the means around their 10% and 90% points. Its count includes its share of the bonds, so a formally empty shell has one too.", "Energies are from the valence-band top, and states are counted down to −12 eV, or −17 for Ga 4s, Ga 4p, Te 5s and Te 5p. A shell may have gaps between its marks, so its centre is a mean and needn't be a level. Weight in a distant band can pull a mark far out, and the centre too.", "The shares of the highest filled and the lowest empty state are means over any states that are degenerate with them. Those within 0.3 eV can differ, since a flatter band nearby can outweigh that state.", "The rest of the states lies in shells that aren't named, such as most elements' outer s, or in no orbital, as between the atoms. Most metals' empty p shells aren't projected on, so their neighbours' counts and shares take in part of that weight.", "These states are calculated without spin–orbit coupling, which would split Te 5p.", "The remaining notes are on the crystal's structure and ground state.", "r²SCAN+rVV10 puts Cu's and Ag's filled d levels too high, so such a compound's gap is typically 0.6 to 1.1 eV too narrow, and can close.", "With spin–orbit coupling a gap in r²SCAN+rVV10 is usually too narrow, so it needn't be nearer the real one than the gap without."], "caution": "The crystal's structure or ground state is in some doubt; see the notes after the results.", "structure": {"cell": {"a": 5.921, "c": 12.251}, "sites": [["Ag", "1a", 0, 0, 0], ["Ga", "1b", 0.5, 0.5, 0.5], ["Ga", "4m", 0, 0.5, 0.2512], ["Te", "4n", 0.2301, 0.2301, 0.3877], ["Te", "4n", 0.2716, 0.2716, 0.8742]], "relaxed_in": "r²SCAN+rVV10", "starting_structure": "a calculated one, made by putting other elements into a structure from the Materials Project or the Crystallography Open Database and relaxing it with the learned potential PET-OMat"}, "values": {"filled_shells": {"Ag 4d": {"electrons_per_atom": 9.9, "centre_eV": -3.98, "lower_mark_eV": -4.6, "upper_mark_eV": -2.2}, "Ga 4s": {"electrons_per_atom": 1.2, "centre_eV": -7.44, "lower_mark_eV": -12.3, "upper_mark_eV": -4.5}, "Ga 4p": {"electrons_per_atom": 1.9, "centre_eV": null, "lower_mark_eV": null, "upper_mark_eV": -2.0}, "Te 5s": {"electrons_per_atom": 1.7, "centre_eV": -11.41, "lower_mark_eV": -12.6, "upper_mark_eV": -6.6}, "Te 5p": {"electrons_per_atom": 4.3, "centre_eV": -2.94, "lower_mark_eV": -6.0, "upper_mark_eV": -0.9}}, "shares_within_0.3_eV_of_the_valence_band_top_percent": {"Te 5p": 86, "Ag 4d": 7, "Ga 4p": 3, "Ga 4s": 1, "Te 5s": 1, "the rest": 2}, "shares_within_0.3_eV_of_the_conduction_band_bottom_percent": {"Te 5p": 44, "Ga 4s": 34, "Ga 4p": 8, "Te 5s": 5, "Ag 4d": 1, "the rest": 7}, "shares_of_the_highest_filled_state_percent": {"Te 5p": 87, "Ag 4d": 7, "Ga 4p": 1, "Ga 4s": 1, "Te 5s": 1, "the rest": 2}, "shares_of_the_lowest_empty_state_percent": {"Ga 4s": 42, "Te 5p": 38, "Te 5s": 11, "Ag 4d": 1, "the rest": 8}}, "ground_state": {"method": "r²SCAN+rVV10", "program": "our DFT code", "energy_above_hull_meV_per_atom": 6, "magnetic_order": "none"}, "notes_on_the_results": {"notes": ["Part of Ga 4p lies far down, among the s bands, which pull its lower mark down to −11.8 eV, and can pull its centre too, which comes out at −5.08 eV, so neither is given as a value.", "The remaining notes are on the crystal's structure and ground state.", "Another structure of this formula, one built by analogy with a form of AgIn₅Te₈, in space group C2, lies 6 meV per atom below the crystal."]}, "run_times": {"this_property": ["Our DFT code, r²SCAN+rVV10 single point with density of states (14 atoms, 75 k-points, 500-point k-mesh for the density of states): 43 s on 16 vCPUs (AMD EPYC)."]}}